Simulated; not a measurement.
{"formula": "BiZnF5", "space_group": "C2/c", "property": "effective masses", "method": {"name": "r²SCAN without spin–orbit coupling or phonons, as the bare bands' conductivity masses, averaged over each edge's carriers at 300 K", "program": "The DFT code and BoltzTraP2 26.3.1", "known_error": "Without spin–orbit coupling, masses in compounds of Tl, Pb, Bi, Po or At can be far off, and in our tests on two lead chalcogenides were about four times the measured ones or more."}, "notes": ["A carrier's mass is the harmonic mean over directions.", "The distance to the next band is the least at one k-point, among the states within 0.1 eV of the edge.", "Spin–orbit coupling on its heavy atoms can change the masses markedly.", "Coordinates of k are in the reciprocal axes of the conventional cell.", "The remaining notes are on the crystal's structure and ground state.", "Without spin–orbit coupling, the gap in r²SCAN of a compound of Pb, Bi or Po can be far wider than the real one, as it is in PbTe and Bi₂Te₃.", "With spin–orbit coupling a gap in r²SCAN is usually too narrow, so it needn't be nearer the real one than the gap without."], "caution": "The crystal's structure or ground state is in some doubt; see the notes after the results.", "values": {"electron_mass_mₑ": 0.76, "electron_masses_by_direction_mₑ": {"along b": 0.67, "at 2° from the normal to the bc plane": 0.76, "at 2° from c": 0.88}, "electron_density_of_states_mass_mₑ": 1.2, "effective_density_of_conduction_states_at_300_K_per_cm3": 3.3e+19, "conduction_bottom_at": "zone-boundary point k = (0.5, 0.5, 0)", "distance_to_the_next_conduction_band_eV": 0.85, "hole_mass_mₑ": 1.3, "hole_masses_by_direction_mₑ": {"normal to the bc plane": 0.52, "along c": 2.4, "along b": 24}, "hole_density_of_states_mass_mₑ": 4.6, "effective_density_of_valence_states_at_300_K_per_cm3": 2.5e+20, "valence_top_at": "zone-boundary point k = (0.5, 0.5, 0)", "distance_to_the_next_valence_band_eV": 0.59}, "structure": {"cell": {"a": 9.16, "b": 6.74, "c": 7.724, "beta": 114.88}, "sites": [["Bi", "4e", 0, 0.4465, 0.25], ["Zn", "4a", 0, 0, 0], ["F", "4e", 0, 0.0918, 0.25], ["F", "8f", 0.0033, 0.3071, 0.9582], ["F", "8f", 0.2357, 0.0091, 0.6194]], "relaxed_in": "r²SCAN", "starting_structure": "a calculated one from the Alexandria database"}, "ground_state": {"method": "r²SCAN", "program": "dft", "energy_above_hull_meV_per_atom": 61, "magnetic_order": "none"}, "notes_on_the_results": {"notes": ["The remaining notes are on the crystal's structure and ground state.", "Learned potentials relaxed some other structures of this formula and put them higher, and DFT didn't calculate them, so one may still be lower."]}, "run_times": {"this_property": ["r²SCAN single point with band energies, 5 runs (14 atoms, 48 k-points): from 6 s (bands at 72 k-points) to 20 s (bands at 320 k-points) on 16 vCPUs (AMD EPYC), summing to 62 s.", "BoltzTraP2, band interpolation and Boltzmann transport (14 atoms, 3 bands, 583 irreducible k-points): 6 s on 4 vCPUs (AMD EPYC).", "Together these used 17 vCPU-minutes."]}}